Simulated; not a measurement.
{"step": "Mo(NH)(OH)* + H* → Mo(NH)* + H2O*", "face": "β-Mo₂N(001)", "about": "Part of a network of reactions for the thermal atomic layer deposition of Mo2N on itself. The slab was cut from the crystal at rev-vdW-DF2's lattice (a = 4.244, c = 7.987 Å), and is 10.3 Å thick, with its lowest 67% of atoms held and Mo and N outermost. In rev-vdW-DF2 it had the lowest surface energy of 12 endings with the film's own formula, of 8 low-index faces that aren't polar, each in its smallest cell. In rev-vdW-DF2's tests of this slab with Cl, CO and an adatom, a finer k-mesh than the energies' moved an energy of adsorption by up to 0.03 eV (1.3%), a wider cell (where the site was the same) by 0.01 eV (0.4%), and more held layers by 0.01 eV (0.6%), where the percentages are of those energies' mean size. In rev-vdW-DF2 3.5% of the bulk crystal's phonon modes are imaginary, down to 125i cm⁻¹, so it may distort, though this slab didn't. By that functional's static energies this ending would take up more N wherever the film is stable, so a lone fragment here binds to a face that would probably be partly covered. Vibrations are taken on a rigid slab, so by the reduced mass the stretch of a bond to one of its N, other than H's, can be a quarter or more too low. The film is taken to be this form of the crystal, though it may grow in another, or be amorphous.", "method": "Plane-wave PAW DFT in our DFT code. rev-vdW-DF2 made the structures and vibrations, from starts that learned potentials proposed, and r²SCAN+rVV10, optB88-vdW and RPBE are single points on those structures. optB88-vdW is close kin to rev-vdW-DF2, so their agreement shows little, and RPBE has no dispersion, so it binds large fragments too weakly. A star marks what is adsorbed. Each fragment is alone in its cell on a clean face, where a film that grows is crowded and rough. Energies are electronic, with no zero-point energy unless they say so. The slab is Mo72N36, with its lowest 72 atoms held, in a cell of 1.08 nm² by 27.5 Å, with a dipole correction. Its k-mesh is 2×2 shifted for structures and 3×3 shifted for energies, which are extrapolated from a Gaussian smearing of 0.2 eV. Each energy had a search for lower electronic states. rev-vdW-DF2's also tested for a magnet, and the other methods have spin only where it found one. Wavenumbers are with the slab held still, so by the reduced mass the stretch of a bond to one of its atoms is too low, by up to about half where that atom is much the lighter. Reactants and products are each at their lowest found, and apart, from runs that aren't among those timed here. Atoms count as bonded within 1.22 times the sum of their covalent radii plus 0.1 Å, and hollows of different stacking aren't told apart.", "search": "The learned potential PET-MAD began 36 scans and 80 guesses with the bonds half made, and refined the lowest. Another learned potential climbed from 32 copies of the lowest tops. DFT tried 2 of the lowest paths, and a lower one may exist. Moves between sites and conformers are taken to be faster than the step. One calculator jumped between all these structures, which is the likely cause of any warning on its trajectory's energy.", "known_errors": ["Against 15 barriers of small molecules on Ru, Rh, Ir and NiAl, derived from measurements (three are those of functionals that match molecular beams, one of them RPBE), the mean absolute error was 0.41 eV (46% of the mean size) in rev-vdW-DF2, 0.50 (55%) in r²SCAN+rVV10, 0.35 (39%) in optB88-vdW and 0.16 (18%) in RPBE. On average rev-vdW-DF2 put the 7 from the gas 0.56 eV (77%) too low, the 5 splittings on the surface 0.29 eV (31%) too low and the 3 recombinations 0.28 eV (22%) too high. In rev-vdW-DF2, 29 differences between them of over 0.2 eV (0.87 on average) were 58% off, and 86% had the right sign. So rev-vdW-DF2 missed our pass mark (0.2 eV and 25%, with differences under 50% off and 85% right in sign). RPBE met it. Trends between faces are barely tested. No measured case had a halogen, a precursor or a large ligand, or was on Mo or a silicide.", "In all 26 whole reactions that were checked against tabulated enthalpies (of metal halides, carbonyls and RuO₄), all four methods put the way from the gaseous precursor to the film too far uphill, by a mean 1.6 to 1.9 eV a molecule (47% to 57% of the mean size). Their spread doesn't show this error, and how it's shared among the steps is unknown.", "A random 162 steps were searched again on PET-MAD alone, about three times as hard and from another seed. In rev-vdW-DF2 its top was over 0.1 eV lower (about 14% of a typical barrier) in 24, and that much higher in 11. Only 10 of the lower ones were converged saddles that lead to the products, and those were at most 0.5 eV lower.", "As a test of the program alone, VASP made r²SCAN+rVV10 single points on the same structures for 1099 steps of smaller fragments without spin. Its barriers differed from our DFT code's by a mean 0.004 eV (0.6% of their mean size), and by at most 0.03."], "outcome": "On the lowest proposed path DFT couldn't converge this step's saddle, so the barrier is only an estimate, which may be too high or too low. The top is no stationary point: DFT relaxed it with its reacting coordinates held where PET-MAD's path was highest, and with springs on any other bond within the adsorbate that was about to part. Its distances from the slab were held too, as a first relaxation slid away from that point or was otherwise unsound. ", "reaction_energy_eV": {"rev-vdW-DF2": 2.01, "r²SCAN+rVV10": 2.13, "optB88-vdW": 1.98, "RPBE": 1.87, "range": "0.26 eV, 13% of their mean size (0.15 eV without RPBE)", "signs": "agree"}, "in_rev-vdW-DF2": {"apart": {"Mo(NH)(OH)*": "Mo to 4 Mo; N to 1 Mo; O to 1 Mo", "H*": "H to 4 Mo", "Mo(NH)*": "Mo to 4 Mo; N to 1 Mo", "H2O*": "O to 1 Mo"}, "at_the_top": {"bonds_to_the_slab_Å": {"Mo1–Mo(s)": [2.54, 2.56, 2.69, 2.79, 3.33], "N2–Mo(s)": [2.07]}, "own_bonds_Å": {"Mo1–N2": 1.89, "N2–H3": 1.03, "O4–H5": 0.98, "O4–H6": 0.95}, "bader_charge_e": -0.4, "bader_charges_e": {"Mo1": 0.51, "N2": -1.17, "H3": 0.36, "O4": -1.16, "H5": 0.54, "H6": 0.52}, "work_function_eV": {"clean": 4.15, "with_it": 4.02}, "d_band_centre_of_the_bonded_atoms_when_clean_eV": -0.33, "largest_move_of_a_slab_atom_Å": 0.18, "wavenumbers_cm-1": "610i 463i 47i 82 91 99 115 151 170 294 382 482 633 709 1480 3325 3625 3854"}}, "doubts": ["Some of these results are doubtful; see the notes after them."], "notes_on_the_results": {"doubts": ["Mo(NH)* had the program's warning on its electronic state: density in vacuum."]}, "run_times": ["a search for a fragment's poses with the learned potential PET-MAD (113 atoms): 499 s on 16 vCPUs (AMD EPYC).", "a search for a step's saddles with the learned potential PET-MAD (114 atoms): 4,860 s on 16 vCPUs (Intel Xeon).", "rev-vdW-DF2 search for a saddle and its ends in our DFT code, with the learned potential PET-MAD choosing the steps (114 atoms): 5,463 s on 16 vCPUs (AMD EPYC).", "rev-vdW-DF2 relaxation of a slab in our DFT code (108 atoms): 56 s on 16 vCPUs (AMD EPYC).", "rev-vdW-DF2 single point on a slab in our DFT code, with a search for lower electronic states, 3 runs (108 to 114 atoms): 31 to 1,487 s each on 16 vCPUs (AMD EPYC, Intel Xeon).", "r²SCAN+rVV10 single point on a slab in our DFT code, with a search for lower electronic states, 2 runs (108 to 114 atoms): 227 to 265 s each on 16 vCPUs (AMD EPYC).", "optB88-vdW single point on a slab in our DFT code, with a search for lower electronic states, 2 runs (108 to 114 atoms): 95 to 100 s each on 16 vCPUs (AMD EPYC, Intel Xeon).", "RPBE single point on a slab in our DFT code, with a search for lower electronic states, 2 runs (108 to 114 atoms): 69 to 122 s each on 16 vCPUs (AMD EPYC, Intel Xeon).", "searches for saddles and their ends with a learned potential, and not DFT (114 atoms): 42 s on one shared H100.", "rev-vdW-DF2 relaxation of a held top in our DFT code, with the learned potential PET-MAD choosing the steps (114 atoms): 142 s on 16 vCPUs (AMD EPYC).", "rev-vdW-DF2 force constants of an adsorbate by finite differences in our DFT code (114 atoms): 730 s on 16 vCPUs (AMD EPYC)."]}